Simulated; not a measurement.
{"formula": "LaScSe2", "space_group": "R-3m", "property": "electric field gradients and quadrupole couplings", "method": {"name": "r²SCAN", "program": "dft", "known_error": "In our tests on 74 crystals, 83 quadrupole couplings of various elements lay typically 10% from the measured ones, and within 25% four times in five, though small ones can be far off."}, "notes": ["The gradients are for atoms at rest. Vzz is the tensor's principal value of largest size. A coupling is the size of eQVzz/h, for the isotope's tabulated quadrupole moment Q (Stone, IAEA, INDC(NDS)-0833, 2021)."], "caution": "Some of these results are doubtful; see the notes after them.", "values": {"sites": {"La": {"Vzz_1e21_V_per_m2": -3.77, "asymmetry": 0.0, "isotope": "139La", "quadrupole_coupling_size_MHz": 18.8, "highest_NQR_line_MHz": 4.02}, "Sc": {"Vzz_1e21_V_per_m2": -0.13, "asymmetry": 0.0, "Vzz_axis": "along c", "isotope": "45Sc", "quadrupole_coupling_size_MHz": 0.696, "highest_NQR_line_MHz": 0.149}, "Se": {"Vzz_1e21_V_per_m2": -0.19, "asymmetry": 0.0}}}, "structure": {"cell": {"a": 4.023, "c": 20.672}, "sites": [["La", "3a", 0, 0, 0], ["Sc", "3b", 0, 0, 0.5], ["Se", "6c", 0, 0, 0.2383]], "relaxed_in": "r²SCAN", "starting_structure": "a calculated one from the Alexandria database"}, "ground_state": {"method": "r²SCAN", "program": "dft", "energy_above_hull_meV_per_atom": 42, "magnetic_order": "none"}, "notes_on_the_results": {"notes": ["At Sc, a coarser mesh of k-points changes the gradient by 5%.", "At La and Se, a coarser mesh of k-points may change the gradient by up to a quarter, or by 0.04 × 10²¹ V/m² where it is small."]}, "run_times": {"this_property": ["r²SCAN single point with electric field gradients (4 atoms, 10,976 k-points): 17 s on 16 vCPUs (AMD EPYC).", "r²SCAN single point with electric field gradients (4 atoms, 4,000 k-points): 31 s on 4 vCPUs (AMD EPYC).", "Together these used 6.6 vCPU-minutes."]}}